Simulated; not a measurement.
{"formula": "CuAgZn2", "space_group": "I-4m2", "property": "relaxed structure and formation energy", "method": {"name": "r²SCAN", "program": "dft", "known_error": "On alloys and other crystals with few anions or none in our tests, it missed measured formation enthalpies by 0.05 eV per atom and volumes by 1.5% on average. Its competing phases and elements may have used any of our builds. Put on one zero, their energies agreed within 0.13 meV per atom in nine of ten, but about one magnetic run in fifty ended in another state."}, "notes": ["A learned potential took the relaxation's first steps, and DFT finished it. No distortion of lower symmetry was looked for, except any that an order of spins or orbitals brings, so the crystal may be unstable against one.", "The hull is built from a list of measured and predicted phases of these elements, in the same method. Most of those were relaxed by a learned potential and then loosely by DFT, which in a few left the potential's cell as it was.", "In our tests the cohesive energies of 22 transition metals missed by 0.4 eV per atom on average, and a compound carries its elements' errors in proportion.", "The states at the Fermi level are averaged over about 0.1 eV.", "A label such as Zn1 counts that element's sites, in the structure's order.", "The formation energy is relative to fcc Cu, fcc Ag and hcp Zn."], "values": {"formation_energy_eV_per_atom": -0.029, "energy_above_hull_meV_per_atom": 64, "cohesive_energy_eV_per_atom": 2.46, "band_gap_eV": 0.0, "states_at_fermi_level_per_eV_per_atom": 0.22, "unenhanced_sommerfeld_coefficient_mJ_per_K2_per_mol_of_atoms": 0.53, "density_g_per_cm3": 8.93, "volume_Å3_per_atom": 14.05, "magnetic_order": "none", "dimensions_of_bonding": 3, "is_polar": false, "nearest_neighbours_Å": {"Ag–Zn": 2.64, "Cu–Zn": 2.64}, "neighbours": {"Cu": "8 Zn (4 at 2.64 and 4 at 2.75 Å) and 4 Ag at 2.75 Å [cuboctahedron]", "Ag": "8 Zn (4 at 2.64 and 4 at 2.75 Å) and 4 Cu at 2.75 Å [cuboctahedron]", "Zn1": "4 Cu at 2.64 Å, 4 Ag at 2.75 Å and 4 Zn at 2.75 Å [cuboctahedron]", "Zn2": "4 Ag at 2.64 Å, 4 Cu at 2.75 Å and 4 Zn at 2.75 Å [cuboctahedron]"}, "shortest_distances_of_other_pairs_Å": {"Cu–Cu": 3.73, "Ag–Ag": 3.73}, "lowest_mixture_of_other_formulas": [{"formula": "Cu5Zn8", "space_group": "I-43m", "share_of_atoms": 0.65, "formation_energy_eV_per_atom": -0.126, "structure_is_from": "the Materials Project"}, {"formula": "Ag2Zn", "space_group": "P-62m", "share_of_atoms": 0.3, "formation_energy_eV_per_atom": -0.038, "structure_is_from": "Alexandria"}, {"formula": "Ag", "share_of_atoms": 0.05}], "energy_above_that_mixture_meV_per_atom": 64}, "structure": {"cell": {"a": 3.735, "c": 8.058}, "sites": [["Cu", "2a", 0, 0, 0], ["Ag", "2c", 0, 0.5, 0.25], ["Zn", "2b", 0, 0, 0.5], ["Zn", "2d", 0, 0.5, 0.75]], "relaxed_in": "r²SCAN", "before_relaxation": {"source": "a calculated one from the Alexandria database", "space_group": "I-4m2", "cell": {"a": 3.806, "c": 8.145}, "sites": [["Cu", "2a", 0, 0, 0], ["Ag", "2c", 0, 0.5, 0.25], ["Zn", "2b", 0, 0, 0.5], ["Zn", "2d", 0, 0.5, 0.75]]}}, "notes_on_the_results": {"notes": ["Another structure of this formula, one from Alexandria in space group P4/mmm, lies 39 meV per atom below the crystal. That structure has a formation energy of −0.068 eV per atom and 13.9 Å³ per atom, and is listed with 4 atoms in its primitive cell. On its own mesh of k-points, that structure's gap is zero in r²SCAN.", "No lower state came from starting with parallel spins."]}, "run_times": {"relaxation_and_ground_state": ["The learned potential PET-MAD, first guess at the structure, which DFT may not use (4 atoms): 11 s on 4 vCPUs (Intel Xeon).", "r²SCAN single point, 4 runs (4 atoms): from 4 s (600 k-points, light settings) to 6 s (147 k-points, spin-polarised) on 4 vCPUs, summing to 20 s.", "r²SCAN relaxation (4 atoms, 800 k-points, 12 steps): 12 s on 4 vCPUs (AMD EPYC).", "r²SCAN relaxation (4 atoms, 3,888 k-points, 6 steps): 15 s on 16 vCPUs (Intel Xeon).", "r²SCAN single point with band energies (4 atoms, 864 k-points, bands at 336 k-points): 12 s on 4 vCPUs (Intel Xeon).", "Together these used 7.7 vCPU-minutes."]}}